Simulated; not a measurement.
{"formula": "BaCaNi4Si2", "space_group": "P-6m2", "property": "relaxed structure and formation energy", "method": {"name": "r²SCAN", "program": "dft", "known_error": "On alloys and other crystals with few anions or none in our tests, it missed measured formation enthalpies by 0.05 eV per atom and volumes by 1.5% on average. Its competing phases and elements may have used any of our builds. Put on one zero, their energies agreed within 0.13 meV per atom in nine of ten, but about one magnetic run in fifty ended in another state."}, "notes": ["A learned potential took the relaxation's first steps, and DFT finished it. No distortion of lower symmetry was looked for, except any that an order of spins or orbitals brings, so the crystal may be unstable against one.", "The hull is built from a list of measured and predicted phases of these elements, in the same method. Most of those were relaxed by a learned potential and then loosely by DFT, which in a few left the potential's cell as it was.", "In our tests the cohesive energies of 22 transition metals missed by 0.4 eV per atom on average, and a compound carries its elements' errors in proportion.", "The states at the Fermi level are averaged over about 0.1 eV.", "A label such as Ni1 counts that element's sites, in the structure's order.", "Our list of phases has no other structure of this formula, so none was compared."], "structure": {"cell": {"a": 3.993, "c": 10.554}, "sites": [["Ba", "1a", 0, 0, 0], ["Ca", "1d", "1/3", "2/3", 0.5], ["Ni", "2g", 0, 0, 0.3008], ["Ni", "2h", "1/3", "2/3", 0.2326], ["Si", "2i", "2/3", "1/3", 0.268]], "relaxed_in": "r²SCAN", "before_relaxation": {"source": "a calculated one from the Open Quantum Materials Database", "space_group": "P-6m2", "cell": {"a": 4.02, "c": 10.452}, "sites": [["Ba", "1a", 0, 0, 0], ["Ca", "1d", "1/3", "2/3", 0.5], ["Ni", "2g", 0, 0, 0.3031], ["Ni", "2h", "1/3", "2/3", 0.2306], ["Si", "2i", "2/3", "1/3", 0.268]]}}, "values": {"formation_energy_eV_per_atom": -0.487, "energy_above_hull_meV_per_atom": 19, "cohesive_energy_eV_per_atom": 4.5, "band_gap_eV": 0.0, "states_at_fermi_level_per_eV_per_atom": 0.65, "unenhanced_sommerfeld_coefficient_mJ_per_K2_per_mol_of_atoms": 1.52, "density_g_per_cm3": 5.34, "volume_Å3_per_atom": 18.21, "magnetic_order": "none", "dimensions_of_bonding": 3, "is_polar": false, "nearest_neighbours_Å": {"Ni–Si": 2.33, "Ca–Ni": 2.82, "Ba–Ni": 3.17}, "neighbours": {"Ba": "8 Ni (2 at 3.17 and 6 at 3.37 Å), 6 Si at 3.65 Å and 6 Ba at 3.99 Å", "Ca": "8 Ni (2 at 2.82 and 6 at 3.12 Å) and 6 Si at 3.36 Å", "Ni1": "3 Si at 2.33 Å, 3 Ni at 2.41 Å, 3 Ca at 3.12 Å and 1 Ba at 3.17 Å", "Ni2": "3 Si at 2.34 Å, 3 Ni at 2.41 Å, 1 Ca at 2.82 Å and 3 Ba at 3.37 Å", "Si": "6 Ni (3 at 2.33 and 3 at 2.34 Å), 3 Ca at 3.36 Å and 3 Ba at 3.65 Å"}, "shortest_distances_of_other_pairs_Å": {"Ca–Ca": 3.99, "Si–Si": 3.99}, "lowest_mixture_of_other_formulas": [{"formula": "BaNi2Si", "space_group": "Pmmn", "share_of_atoms": 0.5, "formation_energy_eV_per_atom": -0.467, "structure_is_from": "OQMD"}, {"formula": "CaNi2Si", "space_group": "P6_3/mmc", "share_of_atoms": 0.5, "formation_energy_eV_per_atom": -0.546, "structure_is_from": "the Materials Project"}], "energy_above_that_mixture_meV_per_atom": 19}, "notes_on_the_results": {"notes": ["The formation energy is relative to bcc Ba, fcc Ca, ferromagnetic fcc Ni and diamond Si.", "No lower state came from starting with parallel or opposed spins."]}, "run_times": {"relaxation_and_ground_state": ["The learned potential PET-OMat, first guess at the structure, which DFT may not use (8 atoms): 7 s on 4 vCPUs (AMD EPYC).", "r²SCAN single point, 10 runs (8 atoms): from 11 s (400 k-points, light settings) to 26 s (324 k-points, spin-polarised, light settings) on 4 vCPUs (AMD EPYC), summing to 3.2 min.", "r²SCAN single point, 2 runs (16 atoms, 200 k-points, spin-polarised, light settings): 18 to 24 s each on 16 vCPUs (AMD EPYC).", "r²SCAN relaxation (8 atoms, 324 k-points, 4 steps): 21 s on 4 vCPUs (AMD EPYC).", "r²SCAN single point with band energies (8 atoms, 400 k-points, bands at 156 k-points): 42 s on 4 vCPUs (AMD EPYC).", "Together these used 29 vCPU-minutes."]}}